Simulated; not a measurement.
{"formula": "Sc6SnBi2Te3", "space_group": "C2/m", "property": "orbital make-up of the electronic states", "method": {"name": "r²SCAN+rVV10, with Löwdin's projections of the states", "program": "our DFT code", "known_error": "In our tests on 61 crystals, our DFT code and VASP agreed within 0.05 eV on a centre and 1 point on a share nine times in ten, but another choice of orbitals often changes a share by 10 to 60% of itself, and typically moves a centre by 0.1 eV, or by 0.3 for an early metal's d and 0.7 for a metal's p."}, "notes": ["Our DFT code projects the states on free atoms' orbitals, made orthogonal by Löwdin's method, and our own script averages over energy, so counts and shares are approximate.", "A shell's centre is the mean energy of the middle 80% of its filled states, over all its element's atoms, and its marks are the means around their 10% and 90% points. Its count includes its share of the bonds, so a formally empty shell has one too.", "Energies are from the Fermi level, and states are counted down to −17 eV. A shell may have gaps between its marks, so its centre is a mean and needn't be a level. Weight in a distant band can pull a mark far out, and the centre too.", "Densities of states are of both spins, and are converged to about 5%, except beside narrow peaks and in dips. Those at the Fermi level are averaged over about 0.1 eV, so beside a steep edge they take in its tail.", "The rest of the states lies in shells that aren't named, such as most elements' outer s, or in no orbital, as between the atoms. Most metals' empty p shells aren't projected on, so their neighbours' counts and shares take in part of that weight.", "The d shell of Sc is wide enough to take in part of the neighbours' states, so its weight in the filled states and at the Fermi level can be too high.", "These states are calculated without spin–orbit coupling, which would split Bi 6p, Sn 5p and Te 5p."], "values": {"filled_shells": {"Sc 3d": {"electrons_per_atom": 1.9, "centre_eV": -2.61, "lower_mark_eV": -6.8, "upper_mark_eV": -0.4}, "Sn 5s": {"electrons_per_atom": 1.5, "centre_eV": -7.76, "lower_mark_eV": -8.2, "upper_mark_eV": -5.8}, "Sn 5p": {"electrons_per_atom": 3.4, "centre_eV": -2.12, "lower_mark_eV": -4.4, "upper_mark_eV": -1.2}, "Bi 6s": {"electrons_per_atom": 1.7, "centre_eV": -11.54, "lower_mark_eV": -11.9, "upper_mark_eV": -10.6}, "Bi 6p": {"electrons_per_atom": 4.0, "centre_eV": -2.97, "lower_mark_eV": -5.0, "upper_mark_eV": -1.7}, "Te 5s": {"electrons_per_atom": 1.7, "centre_eV": -12.68, "lower_mark_eV": -13.1, "upper_mark_eV": -11.7}, "Te 5p": {"electrons_per_atom": 4.7, "centre_eV": -4.35, "lower_mark_eV": -5.6, "upper_mark_eV": -2.8}}, "states_at_the_fermi_level_per_eV_per_atom": 0.39, "mean_states_per_eV_per_atom_in_ranges_from_the_fermi_level": {"−1.5 to 0 eV": 0.26, "−0.3 to 0 eV": 0.32, "0 to 0.3 eV": 0.5, "0 to 1.5 eV": 1.46}, "shares_at_the_fermi_level_percent": {"Sc 3d": 84, "Te 5p": 4, "Bi 6p": 3, "Sn 5p": 2, "the rest": 7}, "states_at_the_fermi_level_per_eV_per_atom_of_its_element": {"Sc 3d": 0.65, "Sn 5s": 0.003, "Sn 5p": 0.083, "Bi 6s": 0.003, "Bi 6p": 0.076, "Te 5s": 0.003, "Te 5p": 0.055}}, "structure": {"cell": {"a": 18.222, "b": 4.175, "c": 8.373, "beta": 103.36}, "sites": [["Sc", "4i", 0.1613, 0, 0.0817], ["Sc", "4i", 0.1671, 0, 0.5814], ["Sc", "4i", 0.4997, 0, 0.238], ["Sn", "2a", 0, 0, 0], ["Bi", "4i", 0.3335, 0, 0.6667], ["Te", "2c", 0, 0, 0.5], ["Te", "4i", 0.3316, 0, 0.1665]], "relaxed_in": "r²SCAN+rVV10", "starting_structure": "a calculated one from the Alexandria database"}, "ground_state": {"method": "r²SCAN+rVV10", "program": "our DFT code", "energy_above_hull_meV_per_atom": 30, "magnetic_order": "none"}, "notes_on_the_results": {"notes": ["Within 1.5 eV of the Fermi level the density of states, per eV and atom and averaged over about 0.1 eV, is highest (3.11) at the upper end of that range. Within 1.5 eV of the Fermi level it is lowest (0.15) at −0.70 eV."]}, "run_times": {"this_property": ["Our DFT code, r²SCAN+rVV10 single point with density of states (12 atoms, 405 k-points, 2,048-point k-mesh for the density of states): 99 s on 16 vCPUs (AMD EPYC)."]}}